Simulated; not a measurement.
{"formula": "RaYbF5", "space_group": "C2/c", "property": "orbital make-up of the electronic states", "method": {"name": "r²SCAN, with Löwdin's projections of the states", "program": "our DFT code", "known_error": "In our tests on 61 crystals, our DFT code and VASP agreed within 0.05 eV on a centre and 1 point on a share nine times in ten, but another choice of orbitals often changes a share by 10 to 60% of itself, and typically moves a centre by 0.1 eV, or by 0.3 for an early metal's d and 0.7 for a metal's p."}, "notes": ["Our DFT code projects the states on free atoms' orbitals, made orthogonal by Löwdin's method, and our own script averages over energy, so counts and shares are approximate.", "A shell's centre is the mean energy of the middle 80% of its filled states, over all its element's atoms, and its marks are the means around their 10% and 90% points. Its count includes its share of the bonds, so a formally empty shell has one too.", "What a shell has below the lowest energy that is counted, as in the 2s bands of N, O and F, is left out, so its count can be short.", "Energies are from the valence-band top, and states are counted down to −12 eV. A shell may have gaps between its marks, so its centre is a mean and needn't be a level. Weight in a distant band can pull a mark far out, and the centre too.", "The shares of the highest filled and the lowest empty state are means over any states that are degenerate with them. Those within 0.3 eV can differ, since a flatter band nearby can outweigh that state.", "The rest of the states lies in shells that aren't named, such as most elements' outer s, or in no orbital, as between the atoms. Most metals' empty p shells aren't projected on, so their neighbours' counts and shares take in part of that weight.", "The empty d shell of Ra is projected on for the shares, and not for the counts.", "The d shells of Ra and Yb are wide enough to take in part of the neighbours' states, so their weight in the filled states can be too high.", "These states are calculated without spin–orbit coupling, which would split Yb 4f.", "The remaining notes are on the crystal's structure and ground state.", "One compound that might be among its lowest competing phases, Ra₄Yb₃F₁₇ (structure by analogy, space group P1, with 48 atoms in its primitive cell), went uncalculated, so the energy above the hull may be too low.", "Nearly all the compounds of Ra from which the hull is built are copies of like elements' compounds, so a missing competing phase is likelier than usual.", "r²SCAN binds trivalent Yb too weakly, by about 0.6 eV for each Yb atom beyond its usual error, and divalent YbCl₂ by 0.4, in our tests against measurement. It also puts Yb's filled 4f levels too high, which narrows the gap of a compound of divalent Yb or closes it.", "Beside the open 4f shell of trivalent Ce, Eu or Yb, the gap in r²SCAN usually opens at the 4f levels, and was 4 to 8 times too narrow in our tests on five oxides.", "With spin–orbit coupling a gap in r²SCAN is usually too narrow, so it needn't be nearer the real one than the gap without.", "r²SCAN can choose the wrong magnetic order, or give one to a crystal that really has none."], "caution": "The crystal's structure or ground state is in some doubt; see the notes after the results.", "values": {"filled_shells": {"Yb 5d": {"electrons_per_atom": 0.9, "centre_eV": -3.48, "lower_mark_eV": -5.5, "upper_mark_eV": -2.4}, "Yb 4f": {"electrons_per_atom": 13.0, "centre_eV": -1.06, "lower_mark_eV": -2.4, "upper_mark_eV": -0.1}, "F 2p": {"electrons_per_atom": 5.7, "centre_eV": -2.63, "lower_mark_eV": -3.8, "upper_mark_eV": -1.6}}, "shares_within_0.3_eV_of_the_valence_band_top_percent": {"Yb 4f": 95, "F 2p": 4}, "shares_within_0.3_eV_of_the_conduction_band_bottom_percent": {"Yb 4f": 95, "F 2p": 4, "the rest": 1}, "shares_of_the_highest_filled_state_percent": {"Yb 4f": 91, "F 2p": 9}, "shares_of_the_lowest_empty_state_percent": {"Yb 4f": 96, "F 2p": 3, "the rest": 1}, "other_spins_edge_below_the_valence_band_top_eV": 0.99, "other_spins_edge_above_the_conduction_band_bottom_eV": 5.14, "top_and_bottom_have_opposite_spins": false}, "structure": {"cell": {"a": 4.476, "b": 16.304, "c": 5.915, "beta": 92.33}, "sites": [["Ra", "4e", 0, 0.1701, 0.25], ["Yb", "4e", 0, 0.4284, 0.25], ["F", "4e", 0, 0.8876, 0.25], ["F", "8f", 0.0141, 0.3205, 0.0196], ["F", "8f", 0.2206, 0.4677, 0.5883]], "relaxed_in": "r²SCAN", "starting_structure": "a guess, made by putting other elements into another crystal's structure, with its cell estimated from like compounds, by learned potentials and a fit to DFT's volumes"}, "ground_state": {"method": "r²SCAN", "program": "our DFT code", "energy_above_hull_meV_per_atom": 10, "magnetic_order": "ferromagnetic", "kind_of_order_is_decided_in_this_method": false}, "notes_on_the_results": {"notes": ["The remaining notes are on the crystal's structure and ground state.", "The magnetic order is undecided, since the lowest states are too close to rank with confidence.", "The magnetic order is in doubt, since the runs that ranked the orders may have filled the orbitals differently."]}, "run_times": {"this_property": ["Our DFT code, r²SCAN single point with density of states, 2 runs (14 atoms, 180 k-points, 1,690-point k-mesh for the density of states, spin-polarised): 2.3 to 6.2 min each on 16 vCPUs (Intel Xeon).", "Of these, the runs added for the analysis of the shells (methods run: r²SCAN) used 36 vCPU-minutes.", "Of these, the runs added for the analysis of the band edges (methods run: r²SCAN) used 98 vCPU-minutes.", "A calculation may also rest on runs that weren't added for it."]}}